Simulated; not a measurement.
{"title": "PHC(CH₃)₃* → PH* + H* + CH₂C(CH₃)₂(g), at two bonded surface atoms (Ga–PHC(CH₃)₃ and Sb–H) on GaSb(110)", "sort": "β-hydride elimination", "process": "epitaxy on GaSb from the vapour, or its doping, pretreatment or contamination", "equation": "PHC(CH₃)₃* → PH* + H* + CH₂C(CH₃)₂(g)", "surface": "GaSb(110): unreconstructed, and the face of cleavage rather than the usual one of growth. It is clean but for the reacting site. The site is two bonded surface atoms (Ga and Sb), of which the first bears PHC(CH₃)₃ and the second H. In the equation, * marks a group on the surface.", "series": [{"series": "β-hydride elimination, as the crystal changes (reaction: PHC(CH₃)₃* → PH* + H* + CH₂C(CH₃)₂(g); face: (110); cover of the other sites: none; site: two bonded surface atoms; other atom's group: H)", "what_changes": "the crystal", "here": "GaSb, at two bonded surface atoms (Ga–PHC(CH₃)₃ and Sb–H)"}, {"series": "β-hydride elimination, as the reaction changes (crystal: GaSb; face: (110); cover of the other sites: none; site: two bonded surface atoms; other atom's group: H)", "what_changes": "the reaction", "here": "PHC(CH₃)₃* → PH* + H* + CH₂C(CH₃)₂(g), at two bonded surface atoms (Ga–PHC(CH₃)₃ and Sb–H)"}], "method": {"slab": "The slab has 5 atomic layers, and was built at the bulk's r²SCAN+rVV10 lattice constants. Its lowest layer is held, as is the underside's ending of H. The top's reconstruction and cover were chosen, and weren't tested against others. For this record DFT relaxed all but the 24 held atoms of the slab's 88 (Ga₃₀Sb₃₀PC₄H₂₃), in a periodic cell of 12.95 by 12.21 Å at 90° (1.58 nm²) that is 30 Å high.", "dft": "Plane-wave PAW DFT in our DFT code, with a cutoff of 510 eV (around which the plane waves fade out), a 2×2 mesh of k-points shifted from Γ by 0.5 and 0.5 of a step, Gaussian smearing of 0.02 eV and a dipole correction. Each gas is one molecule in a box, at the same cutoff. Structures were converged on r²SCAN+rVV10's own forces, to 0.03 eV/Å unless a doubt says otherwise, by our optimiser, in which a learned potential only chooses the next point. Each energy is then a single point with a search for lower electronic states, magnetic ones included. The values in HSE06-D3(BJ), rev-vdW-DF2 and RPBE are such single points on r²SCAN+rVV10's structures, and not those methods' own minima or saddles. RPBE has no dispersion term, so can put a state that dispersion binds, as it does a large adsorbed molecule, far too high.", "search": "Paths were searched with the potential PET-MAD (PET-MAD-S 1.6, learned from r²SCAN without spin), with D3(BJ) added. From 9 choices of reacting atoms it relaxed 112 poses with the bonds half made, tried to climb from 18 of them to saddles, and drove the bonds from 10 other starts, and found 3 paths, repeats included. The choices were of these sorts: the group's β H atom goes to a surface Sb atom that is bonded to its site; the group's β H atom goes to a surface Sb atom that is three or more bonds from its site. 3 of the lowest paths were then tried in DFT. The record gives one that runs downhill from the gas if there is one, and otherwise the lowest, preferring those without side reactions. Each saddle has a negative curvature in DFT, and was followed down on both sides. A lower path, or another reaction altogether, may exist.", "zero_point_terms": "They are harmonic, from the vibrations of 20 atoms at and around the reacting bonds, with all the others held. Each is for r²SCAN+rVV10's own states, and needn't suit a method whose value is between others.", "warnings": "The optimiser's points go through the program's interface for dynamics, which can warn of a trajectory's energy whenever the search jumps to an unrelated structure. A real change of electronic state at a given structure shows against its single point, and is then listed as a doubt."}, "known_errors": ["Too few measurements were found to check this sort of step. Against 2 barriers to ethylene's leaving from ethyl groups on Si(001), with and without Ge, with zero-point terms added and the lowest of our mechanisms for each, r²SCAN+rVV10 was off by 0.06 eV on average (3% of their mean size), and too high in 1. On the same structures the error was 0.17 eV (9%) in HSE06-D3(BJ), 0.16 eV (8%) in rev-vdW-DF2, 0.59 eV (31%) in RPBE. Both references rest on desorption peaks with an assumed prefactor, and are uncertain by about 15%.", "In 94 random steps of this kind, a second search with two to four times the tries found a path more than 0.1 eV lower, or one with no barrier, in 6, where barriers averaged 1.0 eV. Six slower ones hadn't ended, and neither search can find a mechanism that wasn't among its routes.", "On our structures, mostly of non-metals, VASP's single points repeated 133 of r²SCAN+rVV10's barriers to 0.008 eV on average (1% of their mean size), and 159 reaction energies to 0.012 eV (1%). A finer k-mesh moved such values by under 0.01 eV on average (under 1%), and by 0.17 eV at most.", "Energies are electronic ones, extrapolated to no smearing, with no zero-point, thermal or entropy terms and no spin–orbit coupling. They hold for this slab and coverage, and the slab's size wasn't varied for this case."], "doubts": ["Some of these results are doubtful; see the notes after them."], "reacting_bonds": {"site_and_mechanism": "the group's β H atom goes to a surface Sb atom that is three or more bonds from its site", "bonds_to_form": ["H82–Sb10"], "bonds_to_break": ["C80–H82", "P74–C75"], "bonds_free_to_break_or_stay": ["P74–C80"]}, "outcome": "Two saddles were found on the path. The path's largest rise is from the path's start to the products apart.", "values": [{"quantity": "barrier", "definition": "The energy of saddle 2 less that of the path's start. It's the path's largest rise from a minimum to a later saddle. In RPBE, another of the path's saddles or minima gives a larger value, which is the one given.", "eV": {"r²SCAN+rVV10": 2.9, "HSE06-D3(BJ)": 2.99, "rev-vdW-DF2": 2.65, "RPBE": 2.68}, "agreement": "The slab's 3 methods with dispersion span 0.34 eV, or 12% of r²SCAN+rVV10's value.", "zero_point_term_to_add_eV": {"r²SCAN+rVV10": -0.25}}, {"quantity": "reverse barrier", "definition": "The energy of saddle 2 less that of the path's end. It's the largest such rise on the way back from the path's end.", "eV": {"r²SCAN+rVV10": 0.12, "HSE06-D3(BJ)": 0.13, "rev-vdW-DF2": 0.18, "RPBE": 0.24}, "agreement": "The slab's 3 methods with dispersion span 0.06 eV, or 50% of r²SCAN+rVV10's value.", "zero_point_term_to_add_eV": {"r²SCAN+rVV10": -0.04}}, {"quantity": "largest rise", "definition": "Each method's own largest rise from one state to a later one, between the reactants and the products, among the states that it calculated. In r²SCAN+rVV10 it's from the path's start to the products apart.", "eV": {"r²SCAN+rVV10": 3.11, "HSE06-D3(BJ)": 3.28, "rev-vdW-DF2": 2.75, "RPBE": 2.68}, "agreement": "The slab's 3 methods with dispersion span 0.53 eV, or 17% of r²SCAN+rVV10's value.", "zero_point_term_to_add_eV": {"r²SCAN+rVV10": -0.23}}, {"quantity": "reaction energy", "definition": "The energy of the products apart less that of the surface before the step. It's negative where the step releases energy. The surface after was relaxed from this path's end, and may not be in its lowest form.", "eV": {"r²SCAN+rVV10": 3.09, "HSE06-D3(BJ)": 3.26, "rev-vdW-DF2": 2.72, "RPBE": 2.22}, "agreement": "The slab's 3 methods with dispersion agree on the sign, and span 0.54 eV, or 17% of r²SCAN+rVV10's value. RPBE, without dispersion, has the same sign as r²SCAN+rVV10.", "zero_point_term_to_add_eV": {"r²SCAN+rVV10": -0.24}}, {"quantity": "reaction energy to the lowest product found", "definition": "The same equation's energy, to the lowest product of a separate search over sites and conformers, which was built by rule and relaxed by DFT. No path to that product was calculated. This case's series take this value. Its route or site, before it relaxed: with the group's P atom in the trough, on three atoms of the surface. In it Ga2 is bonded to H77, Sb10, Sb14 and Sb11; Ga8 is bonded to P74, Sb5 and Sb20; Ga9 is bonded to Sb6, Sb5 and Sb21; Sb11 is bonded to P74, Ga23, Ga3 and Ga2; P74 is bonded to H88, Ga8 and Sb11; H77 is bonded to Ga2.", "eV": {"r²SCAN+rVV10": 1.57, "HSE06-D3(BJ)": 1.69, "rev-vdW-DF2": 1.43, "RPBE": 0.86}, "agreement": "The slab's 3 methods with dispersion agree on the sign, and span 0.26 eV, or 17% of r²SCAN+rVV10's value. RPBE, without dispersion, has the same sign as r²SCAN+rVV10."}, {"quantity": "reaction energy before anything leaves", "definition": "The energy of the path's end less that of the surface before the step.", "eV": {"r²SCAN+rVV10": 2.76, "HSE06-D3(BJ)": 2.83, "rev-vdW-DF2": 2.45, "RPBE": 2.44}, "agreement": "The slab's 3 methods with dispersion agree on the sign, and span 0.38 eV, or 14% of r²SCAN+rVV10's value. RPBE, without dispersion, has the same sign as r²SCAN+rVV10.", "zero_point_term_to_add_eV": {"r²SCAN+rVV10": -0.21}}, {"quantity": "desorption energy of what leaves", "definition": "The energy of the products apart less that of the path's end. It includes the surface's relaxation afterwards, and no barrier to it was searched for.", "eV": {"r²SCAN+rVV10": 0.33, "HSE06-D3(BJ)": 0.43, "rev-vdW-DF2": 0.28, "RPBE": -0.22}, "agreement": "The slab's 3 methods with dispersion agree on the sign, and span 0.15 eV, or 45% of r²SCAN+rVV10's value. RPBE, without dispersion, has the opposite sign to r²SCAN+rVV10.", "zero_point_term_to_add_eV": {"r²SCAN+rVV10": -0.02}}], "rate_constants": {"about": "log₁₀ of rates in s⁻¹ over one saddle at one site, by harmonic transition-state theory. Each takes its method's energies, and r²SCAN+rVV10's quantum vibrations of the atoms that the zero-point terms cover, with those under 50 cm⁻¹ raised to that. The spread is that of the methods with dispersion. It isn't the whole error, since tunnelling, other paths, anharmonic motion and the other atoms' entropy are left out. None is given where a barrier is too low for the theory, or from a molecule that the method binds by under 3kT. They haven't been checked against measurements, and aren't rates of growth or etching.", "tables": [{"of": "From the path's start over saddle 2. The products lie above this saddle, so the whole step can be far slower.", "rates": [{"celsius": 400, "log10_per_second": {"r²SCAN+rVV10": -5.8, "HSE06-D3(BJ)": -6.4, "rev-vdW-DF2": -3.9, "RPBE": -4.0}, "spread_in_decades": 2.5}, {"celsius": 550, "log10_per_second": {"r²SCAN+rVV10": -2.0, "HSE06-D3(BJ)": -2.6, "rev-vdW-DF2": -0.5, "RPBE": -0.6}, "spread_in_decades": 2.1}, {"celsius": 700, "log10_per_second": {"r²SCAN+rVV10": 0.6, "HSE06-D3(BJ)": 0.1, "rev-vdW-DF2": 1.9, "RPBE": 1.8}, "spread_in_decades": 1.8}]}, {"of": "Backwards from the path's end over saddle 2. The molecule can desorb instead, so this doesn't rank gases by how readily they react.", "rates": [{"celsius": 400, "log10_per_second": {"r²SCAN+rVV10": 11.6, "HSE06-D3(BJ)": 11.6, "rev-vdW-DF2": 11.2, "RPBE": null}, "spread_in_decades": 0.4}, {"celsius": 550, "log10_per_second": {"r²SCAN+rVV10": 11.7, "HSE06-D3(BJ)": 11.7, "rev-vdW-DF2": 11.4, "RPBE": null}, "spread_in_decades": 0.3}, {"celsius": 700, "log10_per_second": {"r²SCAN+rVV10": 11.8, "HSE06-D3(BJ)": 11.8, "rev-vdW-DF2": 11.5, "RPBE": null}, "spread_in_decades": 0.3}]}]}, "notes": ["Where two minima follow each other on the path, the saddle between them wasn't located. They can differ in conformation or in bonding."], "states": {"about": "All of these are r²SCAN+rVV10's, unless a key names another method. An atom's number is its place in the cell, and a bonded neighbour is any atom within about 1.3 times the sum of the covalent radii, which at a saddle can be a mere contact. Energies count from the surface before the step, with any arriving gas far away. An imaginary wavenumber is from DFT's curvature along a direction that the optimiser's model gave, so its size is a lower limit. Stiff vibrations are the harmonic ones above 1300 cm⁻¹, of the atoms around the reacting bonds alone. Atoms' moments are Hirshfeld's. A slab's gap and edges are those of the whole thin slab at its k-points, surface states and underside included, so they aren't the material's own. Those points omit Γ, so they can overstate even the slab's gap, and serve only to compare states. Where a molecule has no bound empty level, its LUMO is a state of its box. The dipole is the whole cell's, and is positive where its positive end is on top.", "in_order": [{"state": "the surface before the step", "is": "a minimum", "energy_eV": 0.0, "lengths_Å": {"H82–Sb10": 6.41, "C80–H82": 1.09, "P74–C75": 1.89, "P74–C80": 2.78}, "bonded_neighbours_Å": {"Sb10": "Ga1 2.62, Ga2 2.63, Ga22 2.68", "P74": "H88 1.42, C75 1.89, Ga8 2.35", "C75": "C84 1.53, C80 1.53, C76 1.53, P74 1.89", "C80": "H82 1.09, H83 1.09, H81 1.09, C75 1.53", "H82": "C80 1.09"}, "bader_charges_e": {"Sb10": -0.25, "P74": 0.63, "C75": -0.35, "C80": 0.03, "H82": -0.01}, "gap_eV": {"r²SCAN+rVV10": 1.34, "HSE06-D3(BJ)": 1.7}, "band_edges_from_the_vacuum_eV": {"r²SCAN+rVV10": {"highest_filled": -4.84, "lowest_empty": -3.5}, "HSE06-D3(BJ)": {"highest_filled": -5.01, "lowest_empty": -3.31}}, "dipole_e_Å": 0.2}, {"state": "the path's start", "is": "a minimum", "energy_eV": -0.02, "lengths_Å": {"H82–Sb10": 5.93, "C80–H82": 1.09, "P74–C75": 1.89, "P74–C80": 2.74}, "bonded_neighbours_Å": {"Sb10": "Ga1 2.62, Ga2 2.63, Ga22 2.68", "P74": "H88 1.42, C75 1.89, Ga8 2.36", "C75": "C76 1.53, C84 1.53, C80 1.53, P74 1.89", "C80": "H83 1.09, H82 1.09, H81 1.10, C75 1.53", "H82": "C80 1.09"}, "bader_charges_e": {"Sb10": -0.25, "P74": 0.63, "C75": -0.34, "C80": 0.04, "H82": -0.01}, "gap_eV": {"r²SCAN+rVV10": 1.27, "HSE06-D3(BJ)": 1.64}, "dipole_e_Å": 0.25}, {"state": "saddle 1", "is": "a saddle", "energy_eV": 2.13, "lengths_Å": {"H82–Sb10": 4.48, "C80–H82": 1.09, "P74–C75": 3.79, "P74–C80": 3.87}, "angles_deg": {"C80–H82–Sb10": 65}, "imaginary_wavenumber_per_cm": 44, "bonded_neighbours_Å": {"Sb10": "Ga2 2.60, Ga1 2.62, Ga22 2.68", "P74": "H88 1.43, Ga8 2.34, Sb11 2.94", "C75": "C84 1.48, C80 1.48, C76 1.49", "C80": "H82 1.09, H83 1.09, H81 1.10, C75 1.48", "H82": "C80 1.09"}, "bader_charges_e": {"Sb10": -0.25, "P74": 0.1, "C75": 0.0, "C80": 0.04, "H82": 0.0}, "moments_muB": {"cell": 0.0, "C75": 0.55, "P74": -0.39, "Ga3": -0.12}, "gap_eV": {"r²SCAN+rVV10": 0.62, "HSE06-D3(BJ)": 0.93}, "dipole_e_Å": 0.29, "other_bonds_since_the_reactants": "Sb11–P74 formed"}, {"state": "intermediate 1", "is": "a minimum", "energy_eV": 2.04, "lengths_Å": {"H82–Sb10": 3.27, "C80–H82": 1.1, "P74–C75": 4.39, "P74–C80": 4.4}, "other_bonds_since_the_reactants": "Sb11–P74 formed"}, {"state": "intermediate 2", "is": "a minimum", "energy_eV": 2.04, "lengths_Å": {"H82–Sb10": 3.3, "C80–H82": 1.1, "P74–C75": 4.34, "P74–C80": 4.27}, "other_bonds_since_the_reactants": "Sb11–P74 formed"}, {"state": "saddle 2", "is": "a saddle", "energy_eV": 2.88, "lengths_Å": {"H82–Sb10": 1.82, "C80–H82": 1.69, "P74–C75": 3.7, "P74–C80": 3.99}, "angles_deg": {"C80–H82–Sb10": 178}, "imaginary_wavenumber_per_cm": 284, "bonded_neighbours_Å": {"Sb10": "H82 1.82, Ga2 2.69, Ga22 2.70, Ga1 2.83, P74 2.80", "P74": "H88 1.43, Ga8 2.33, Sb10 2.80", "C75": "C80 1.36, C76 1.49, C84 1.49", "C80": "H81 1.08, H83 1.09, C75 1.36", "H82": "Sb10 1.82"}, "bader_charges_e": {"Sb10": 0.13, "P74": -0.03, "C75": 0.01, "C80": -0.08, "H82": -0.09}, "gap_eV": {"r²SCAN+rVV10": 0.9, "HSE06-D3(BJ)": 1.18}, "dipole_e_Å": 0.31}, {"state": "the path's end", "is": "a minimum", "energy_eV": 2.76, "lengths_Å": {"H82–Sb10": 1.74, "C80–H82": 3.09, "P74–C75": 3.98, "P74–C80": 4.46}, "bonded_neighbours_Å": {"Sb10": "H82 1.74, Ga22 2.67, Ga1 2.81, Ga2 2.82, P74 2.70", "P74": "H88 1.43, Ga8 2.37, Sb10 2.70", "C75": "C80 1.33, C76 1.50, C84 1.50", "C80": "H81 1.08, H83 1.08, C75 1.33", "H82": "Sb10 1.74"}, "bader_charges_e": {"Sb10": 0.29, "P74": 0.03, "C75": -0.01, "C80": -0.05, "H82": -0.29}, "gap_eV": {"r²SCAN+rVV10": 0.92, "HSE06-D3(BJ)": 1.16}, "dipole_e_Å": 0.03, "other_bonds_since_the_reactants": "Sb10–P74 formed"}, {"state": "the surface after the step", "is": "a minimum", "lengths_Å": {"H82–Sb10": 1.75}, "stiff_vibrations_per_cm": [1670, 2321], "bonded_neighbours_Å": {"Sb10": "H82 1.75, Ga22 2.67, Ga1 2.81, Ga2 2.82, P74 2.70", "P74": "H88 1.43, Ga8 2.37, Sb10 2.70", "H82": "Sb10 1.75"}, "bader_charges_e": {"Sb10": 0.28, "P74": 0.03, "H82": -0.31}, "gap_eV": {"r²SCAN+rVV10": 0.9, "HSE06-D3(BJ)": 1.14}, "band_edges_from_the_vacuum_eV": {"r²SCAN+rVV10": {"highest_filled": -4.88, "lowest_empty": -3.97}, "HSE06-D3(BJ)": {"highest_filled": -4.95, "lowest_empty": -3.81}}, "dipole_e_Å": -0.06, "other_bonds_since_the_reactants": "Sb10–P74 formed"}, {"state": "the leaving gas", "is": "a molecule of C₄H₈", "bonded_neighbours_Å": {"C75": "C80 1.33, C84 1.50, C76 1.50", "C80": "H83 1.08, H81 1.08, C75 1.33"}, "bader_charges_e": {"C75": -0.01, "C80": -0.05}, "homo_lumo_gap_eV": {"r²SCAN+rVV10": 5.79, "HSE06-D3(BJ)": 6.18}}]}, "structures": {"about": "Positions in Å of the reacting groups and the atoms that hold them, with the vacuum along +z. The slab is periodic in its plane, so two bonded atoms may be printed a cell apart. The minima and saddles are r²SCAN+rVV10's.", "the path's start": "Ga1 0.01 11.67 15.50; Ga2 4.32 11.63 15.56; Ga8 4.51 6.05 16.14; Sb10 2.14 10.37 16.30; Sb11 6.50 10.37 16.28; Ga22 2.22 9.08 13.96; P74 4.41 7.64 17.87; C75 3.52 6.86 19.35; C76 3.92 5.41 19.60; H77 3.41 5.02 20.49; H78 3.66 4.76 18.76; H79 5.00 5.32 19.76; C80 3.89 7.71 20.56; H81 3.36 7.34 21.45; H82 4.96 7.67 20.77; H83 3.61 8.75 20.42; C84 2.01 6.96 19.10; H85 1.47 6.57 19.97; H86 1.70 7.99 18.94; H87 1.70 6.38 18.23; H88 5.73 7.35 18.31", "saddle 1": "Ga1 -0.07 11.68 15.49; Ga2 4.21 11.58 15.56; Ga8 4.72 6.27 16.05; Sb10 2.04 10.33 16.27; Sb11 6.32 10.17 16.29; Ga22 2.19 9.08 13.91; P74 4.70 8.06 17.56; C75 1.44 7.42 19.37; C76 2.01 6.13 19.86; H77 1.48 5.78 20.75; H78 1.92 5.34 19.11; H79 3.07 6.23 20.13; C80 1.82 8.68 20.05; H81 1.23 8.82 20.97; H82 2.87 8.69 20.34; H83 1.63 9.55 19.42; C84 0.24 7.37 18.52; H85 -0.51 6.65 18.88; H86 -0.24 8.34 18.38; H87 0.50 7.01 17.49; H88 5.84 7.59 18.29", "saddle 2": "Ga1 0.30 11.63 15.62; Ga2 4.59 11.58 15.65; Ga8 4.45 6.26 16.07; Sb10 2.52 10.00 16.31; Sb11 6.76 10.31 16.27; Ga22 2.22 8.92 13.85; P74 3.83 7.89 17.62; C75 0.65 8.26 19.49; C76 1.59 7.71 20.50; H77 1.04 7.12 21.25; H78 2.31 7.03 20.03; H79 2.14 8.49 21.01; C80 0.57 9.58 19.20; H81 1.12 10.30 19.79; H82 1.50 9.75 17.80; H83 -0.25 9.96 18.59; C84 -0.13 7.26 18.70; H85 -0.65 6.54 19.35; H86 -0.87 7.73 18.04; H87 0.57 6.66 18.09; H88 5.13 8.47 17.66", "the path's end": "Ga1 0.20 11.55 15.58; Ga2 4.56 11.51 15.64; Ga8 4.37 6.33 16.07; Sb10 2.34 9.89 16.30; Sb11 6.76 10.26 16.28; Ga22 2.21 8.97 13.80; P74 3.69 7.97 17.63; C75 0.33 7.85 19.75; C76 1.27 7.12 20.65; H77 0.78 6.26 21.12; H78 2.12 6.73 20.08; H79 1.66 7.76 21.44; C80 0.03 9.14 19.91; H81 0.47 9.72 20.71; H82 0.96 9.07 16.96; H83 -0.66 9.64 19.24; C84 -0.27 7.03 18.65; H85 -0.77 6.14 19.03; H86 -0.98 7.60 18.05; H87 0.54 6.67 17.99; H88 4.96 8.60 17.65"}, "notes_on_the_results": {"doubts": ["In the lowest product the surface's own Sb4–Ga8 parted too. The equation doesn't show that, and its energy includes it.", "Another proposed path, which might be lower, came to nothing in DFT. It reacted in another way first.", "This path's product lies 1.5 eV above the lowest that was found in r²SCAN+rVV10, so the rise to it is this path's alone, and the step's may be far lower."]}, "run_times": ["relaxations with the learned potential PET-MAD and D3(BJ) (88 atoms): 54 s on 8 vCPUs (AMD EPYC).", "search for the step's paths with the learned potential PET-MAD and D3(BJ) (88 atoms): 4,000 s on 16 vCPUs (AMD EPYC).", "r²SCAN+rVV10 relaxation in our DFT code, with the learned potential PET-MAD choosing the steps, 8 runs (76 to 88 atoms): 79 to 604 s each on 16 vCPUs (AMD EPYC, AMD EPYC 9755, Intel Xeon, Intel Xeon 6975P-C).", "r²SCAN+rVV10 single point in our DFT code, with a search for lower electronic states, 17 runs (76 to 88 atoms): 130 to 884 s each on 16 vCPUs (AMD EPYC, AMD EPYC 9755, Intel Xeon, Intel Xeon 6975P-C).", "r²SCAN+rVV10 search for saddles and their ends in our DFT code, with the learned potential PET-MAD choosing the steps, 2 runs (88 atoms): 7,318 to 26,201 s each on 16 vCPUs (Intel Xeon).", "search for the lowest product with the learned potential PET-MAD and D3(BJ), 2 runs (88 atoms): 149 to 1,299 s each on 16 vCPUs (AMD EPYC, Intel Xeon).", "r²SCAN+rVV10 relaxation of a molecule in our DFT code, with the learned potential PET-MAD choosing the steps (12 atoms): 55 s on 8 vCPUs (Intel Xeon).", "r²SCAN+rVV10 single point of a molecule in our DFT code, with a search for lower electronic states (12 atoms): 56 s on 8 vCPUs (Intel Xeon).", "rev-vdW-DF2 single point in our DFT code, with a search for lower electronic states, 2 runs (76 to 88 atoms): 120 to 193 s each on 16 vCPUs (AMD EPYC, AMD EPYC 9755).", "RPBE single point in our DFT code, with a search for lower electronic states, 2 runs (76 to 88 atoms): 104 to 197 s each on 16 vCPUs (AMD EPYC, AMD EPYC 9755).", "HSE06-D3(BJ) single point in our DFT code, with a search for lower electronic states (76 atoms): 1,615 s on 16 vCPUs (AMD EPYC 9755).", "a run of our DFT code that needed more memory (76 atoms): 2,449 s on 16 vCPUs (AMD EPYC 9755).", "ωB97M-V single point in our DFT code, with a search for lower electronic states (76 atoms): 92 s on one H100.", "rev-vdW-DF2 single point of a molecule in our DFT code, with a search for lower electronic states (12 atoms): 16 s on 8 vCPUs (AMD EPYC).", "RPBE single point of a molecule in our DFT code, with a search for lower electronic states (12 atoms): 9 s on 8 vCPUs (AMD EPYC 9755).", "HSE06-D3(BJ) single point of a molecule in our DFT code, with a search for lower electronic states (12 atoms): 22 s on 8 vCPUs (AMD EPYC 9755).", "HSE06-D3(BJ) single point in our DFT code, with a search for lower electronic states (88 atoms): 29 s on one H100.", "rev-vdW-DF2 single points on 5 structures in our DFT code, with a search for lower electronic states (88 atoms): 1,762 s on 16 vCPUs (Intel Xeon 6975P-C).", "RPBE single points on 5 structures in our DFT code, with a search for lower electronic states (88 atoms): 1,857 s on 16 vCPUs (Intel Xeon).", "HSE06-D3(BJ) single points on 5 structures in our DFT code, with a search for lower electronic states (88 atoms): 137 s on one H100.", "r²SCAN+rVV10 force constants by finite differences in our DFT code, 6 runs (76 to 88 atoms): 1,066 to 24,396 s each on 16 vCPUs (AMD EPYC, AMD EPYC 9755, Intel Xeon).", "r²SCAN+rVV10 force constants by finite differences in our DFT code (12 atoms): 207 s on 8 vCPUs (AMD EPYC)."]}